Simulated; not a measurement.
{"formula": "Ac2N2Se", "space_group": "C2/c", "property": "electric field gradients and quadrupole couplings", "method": {"name": "r²SCAN", "program": "dft", "known_error": "In our tests on 74 crystals, 83 quadrupole couplings of various elements lay typically 10% from the measured ones, and within 25% four times in five, though small ones can be far off."}, "notes": ["The gradients are for atoms at rest. Vzz is the tensor's principal value of largest size. A coupling is the size of eQVzz/h, for the isotope's tabulated quadrupole moment Q (Stone, IAEA, INDC(NDS)-0833, 2021).", "We haven't compared a gradient at Ac with measurement, so the known error doesn't cover it.", "The values leave out spin–orbit coupling."], "caution": "Some of these results are doubtful; see the notes after them.", "values": {"sites": {"Ac": {"Vzz_1e21_V_per_m2": 17.0, "asymmetry": 0.99}, "N": {"Vzz_1e21_V_per_m2": 5.91, "asymmetry": 0.19, "Vzz_axis": "towards a neighbouring N", "isotope": "14N", "quadrupole_coupling_size_MHz": 2.92, "highest_NQR_line_MHz": 2.33}, "Se": {"Vzz_1e21_V_per_m2": -3.61, "asymmetry": 0.37}}}, "structure": {"cell": {"a": 14.716, "b": 4.397, "c": 6.964, "beta": 100.77}, "sites": [["Ac", "8f", 0.1469, 0.2141, 0.1486], ["N", "8f", 0.2228, 0.3665, 0.5293], ["Se", "4e", 0, 0.7193, 0.25]], "relaxed_in": "r²SCAN", "starting_structure": "a calculated one from the Open Quantum Materials Database"}, "ground_state": {"method": "r²SCAN", "program": "dft", "energy_above_hull_meV_per_atom": 0, "magnetic_order": "none"}, "notes_on_the_results": {"notes": ["By Löwdin's projections, N's p orbital along the axis of Vzz holds 1.09 electrons, and the two across it 1.40 each on average. These counts move charge from anions to cations, so they compare only between sites with like neighbours, and to about 0.03 electron. In our tests such counts followed large changes of a gradient, but not always those of about 10%.", "Where the asymmetry is near 1, Vzz's sign and axis say little.", "The remaining notes are on the crystal's structure and ground state.", "At its size, the gap in r²SCAN is typically 20 to 40% too narrow, by our tests, and can be under half the real one."]}, "run_times": {"this_property": ["r²SCAN single point with electric field gradients (10 atoms, 200 k-points): 53 s on 4 vCPUs (Intel Xeon).", "r²SCAN single point (10 atoms, 200 k-points): 77 s on 4 vCPUs (Intel Xeon).", "Together these used 8.7 vCPU-minutes."]}}